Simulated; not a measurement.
{"formula": "La2O2Te", "space_group": "I4/mmm", "property": "relaxed structure and ground state", "method": {"name": "PBE+D3", "program": "dft", "in_general": "The crystal is relaxed with density functional theory in a plane-wave PAW code, using PBE+D3, with spin. That is PBE, a GGA functional, with the D3(BJ) correction for dispersion forces. DFT starts from a learned potential's guess (PET-MAD or PET-OMat) where that lies near the starting structure, and from the starting structure too where the guess goes far. A few collinear magnetic orders are tried wherever a moment survives, and the relaxation keeps the starting symmetry unless such an order lowers it. All this is at 0 K, for perfectly ordered crystals, without zero-point energy, spin–orbit coupling or a Hubbard U.", "caveats": ["Spin–orbit coupling, which is left out, may narrow this gap. In our tests on 257 tellurides, pooled over methods from PBE and r²SCAN to hybrids and G₀W₀, it took 0.2 eV off the gap in the median, and up to 0.6."]}, "values": {"volume_Å3_per_atom": 21.85, "density_g_per_cm3": 6.65, "formation_energy_eV_per_atom": -3.056, "band_gap_eV": 2.08, "least_direct_gap_eV": 2.17, "magnetic_order": "none"}, "structure": {"cell": {"a": 4.101, "c": 12.996}, "sites": [["La", "4e", 0, 0, 0.3424], ["O", "4d", 0, 0.5, 0.25], ["Te", "2a", 0, 0, 0]], "relaxed_in": "PBE+D3", "starting_structure": "a measured one from the Crystallography Open Database", "before_relaxation": {"space_group": "I4/mmm", "cell": {"a": 4.123, "c": 13.096}, "sites": [["La", "4e", 0, 0, 0.3417], ["O", "4d", 0, 0.5, 0.25], ["Te", "2a", 0, 0, 0]]}}, "measured": ["Measured at an unlisted temperature: a = 4.123 Å and c = 13.096 Å (Weber and Schleid, Zeitschrift für anorganische und allgemeine Chemie 625, 1833, 1999; COD 1522145). The relaxed volume is 1.8% smaller. In the measured cell, the relaxed fractional coordinates put every atom within 0.01 Å of its measured place."], "notes_on_the_results": {"notes": ["Relaxed La₂O₂Te: space group I4/mmm, 5 atoms in the primitive cell, 21.85 Å³ per atom, 6.65 g/cm³", "Neighbours: La has 4 O at 2.38 Å and 4 Te at 3.55 Å [LaO₄Te₄ square antiprism]. O has 4 La at 2.38 Å. Te has 8 La at 3.55 Å. The shortest La–La distance is 3.76 Å.", "Formation energy: −3.056 eV per atom, from double hcp La (space group P6_3/mmc), O₂ molecules and trigonal Te (space group P3_121).", "Magnetism: no moments survive from a start with parallel spins.", "Band gap (PBE+D3): 2.08 eV, indirect, from a point near k = (0.26, 0, 0) to the zone-boundary point k = (0, 0, 1). The least direct gap is 2.17 eV, at Γ. Spin–orbit coupling, which is left out, may narrow this gap. In our tests on 257 tellurides, pooled over methods from PBE and r²SCAN to hybrids and G₀W₀, it took 0.2 eV off the gap in the median, and up to 0.6. Here k is in the reciprocal axes of the conventional cell."]}, "run_times": {"this_calculation": ["PBE+D3 single point, 2 runs (5 atoms): 6 s (400 k-points) and 12 s (100 k-points, spin-polarised) on 4 vCPUs.", "PBE+D3 relaxation (5 atoms, 100 k-points, 5 steps): 17 s on 4 vCPUs (Intel Xeon).", "PBE+D3 single point with band energies, 2 runs (5 atoms, 100 k-points): 7 s (bands at 61 k-points) and 13 s (bands at 19 k-points) on 4 vCPUs.", "s-dftd3, D3 dispersion energies at several volumes (5 atoms): 1 s on 4 vCPUs (Intel Xeon).", "Together these used 3.7 vCPU-minutes."]}}